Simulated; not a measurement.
{"subject": "Diffusion of C as an interstitial along the coincidence interface of B20 CoSi(001) with two sheets of graphene", "series": ["Interstitials diffusing along the coincidence interface of B20 CoSi(001) with two sheets of graphene, in which the moving element changes", "Diffusion of C as an interstitial along interfaces of CoSi (B20), in which the liner or cap changes"], "method": "Plane-wave PAW r²SCAN+rVV10, at a cutoff of 510 eV, with no spin–orbit coupling, zero-point energy, tunnelling or entropy. The periodic cell has 156 sites and one defect, 8.7 Å from its images. Its size is fixed, as are the atoms at its second interface, 14.8 Å away through the CoSi and 6.5 Å on the other side. The sheets were kept from sliding as a whole. The perfect crystal's cell has 128 sites, and meshes that are about as dense. A learned potential proposed the defect's forms and the hops between them, some of several atoms at once, from 4.5 Å into the CoSi, where heights are negative, to 1.0 Å beyond the interface. The guest wasn't tried on the sites of the C or inside that, where it may lie lower. An optimiser of ours then relaxed on r²SCAN+rVV10's forces the forms that might be lowest, and the forms and saddles of the lowest routes, aiming at 0.03 eV/Å, on 5 k-points and with a Gaussian smearing of 0.25 eV. Those runs had no spin. For some lesser hop it found only a path that stays under the route's top, and no saddle. Hops in which atoms pass from site to site in a ring round the cell, or that take an antisite about half its width from the rest of the defect, were left out. Each relaxed hop was traced from end to end, in steps that move no atom by more than about 1 Å, so a short one may have no points but its ends and its top. No frequencies were calculated. Each energy is a single point on 34 k-points, with a search for lower electronic states, extrapolated from a smearing of 0.15 eV. There the program solves a few k-points and interpolates to the rest, and the search's trials take a coarser mesh. The other methods are such single points on r²SCAN+rVV10's deciding structures, on 34 k-points, scaled to their own volume of CoSi: rev-vdW-DF2 (390 eV, lengths × 1.0103) and RPBE+D4 (390 eV, lengths × 0.9977). Lengths, charges and moments are r²SCAN+rVV10's. A route is a chain of hops that carries C on without end, at least partly along the named direction, and its migration barrier is its highest point over that defect's lowest form. Each migration barrier counts from the lowest state in its own cell, so where the interface binds the mover it can have a higher one than the crystal and still carry more.", "known_errors": "In random cases without a gap, a second search, twice as hard and on another potential, changed the easiest direction's value by 0.03 eV on average (2% of the mean value), and by over 0.1 eV in 4 of 32, and the other direction's by 0.02 eV on average (1% of the mean value), and by over 0.1 eV in 3 of 32. In tests, mostly of metals' grain boundaries, a new search in a cell of about twice the area changed the easiest direction's value by 0.15 eV on average (8% of the mean value), and by over 0.1 eV in 7 of 12, and the other direction's by 0.13 eV on average (6% of the mean value), and by over 0.1 eV in 3 of 11. One ordered boundary or interface at 0 K isn't a real one, which is more disordered and has many routes.", "lab_check": "This sort missed its lab check, of activation energies along wires' interfaces. Differences between liners or caps were off by 0.39 eV, or 128% of their measured size. Real liners and caps are often amorphous, and ours are crystals.", "clean_interface": {"method": "r²SCAN+rVV10", "surface_cells_of_wire_and_partner": [4, 15], "angle_between_their_shortest_lattice_vectors_deg": 15.0, "wire_strain_percent": 0, "partner_principal_strains_percent": [0.8, -3.0], "wire_thickness_A": 14.8, "partner_thickness_A": 6.5, "wire_atoms_in_a_full_layer": 16, "wire_atoms_added_at_the_interface": 0, "wires_outer_layers": [{"atoms": 16, "spacing_from_the_partners_first_layer_A": 3.54}], "pairs_across_the_interface": {"Co-C": {"shortest_A": 3.15}, "Si-C": {"shortest_A": 3.19}}, "work_of_separation_J_m2": 0.43, "work_of_parting_one_layer_within_the_wire_J_m2": 3.85, "doubts": ["Some of these results are doubtful; see the notes after them."], "found_by": "learned potentials' searches over translations and the number of the wire's formula units, with the lowest forms relaxed in r²SCAN+rVV10. The orientation and termination were chosen, and the interface was kept sharp.", "notes_on_the_results": {"doubts": ["It has an electronic state 0.74 eV a cell below the one in which it was relaxed."]}}, "doubts": ["Some of these results are doubtful; see the notes after them."], "in_the_perfect_crystal": [{"defect": "C as an interstitial", "searched": {"PET-MAD": {"starts": 27, "forms": 2, "paths": 31}, "r²SCAN+rVV10": {"forms": 2, "paths": 2, "further_tops_looked_at": 3}}, "forms": [{"form": "A", "C": {"neighbours_A": {"Si": [1.73, 1.77], "Co": [1.8, 1.94, 2.01]}, "next_atom_beyond_those_A": 2.65, "Voronoi_volume_A3": 7.6, "Bader_charge_e": -2.05}, "over_the_lowest_form_eV": {"r²SCAN+rVV10": 0.0}}, {"form": "B", "C": {"neighbours_A": {"Co": [1.85, 1.85, 1.85], "Si": [1.91, 1.91, 1.91]}, "next_atom_beyond_those_A": 2.75, "Voronoi_volume_A3": 6.7, "Bader_charge_e": -2.16}, "over_the_lowest_form_eV": {"r²SCAN+rVV10": 0.04}}], "main_hops": [{"hop": 1, "between_forms": ["B", "A"], "atoms_that_move_A": [["C", 1.52]], "C_at_the_top": {"neighbours_A": {"Si": [1.78, 1.81, 2.08], "Co": [1.91, 2.11, 2.12]}, "next_atom_beyond_those_A": 2.32, "Voronoi_volume_A3": 7.0, "Bader_charge_e": -2.27}, "top_over_its_two_ends_eV": {"r²SCAN+rVV10": [0.42, 0.46]}, "top_over_the_lowest_form_eV": {"r²SCAN+rVV10": 0.46}}, {"hop": 2, "between_forms": ["A", "B"], "atoms_that_move_A": [["C", 1.74]], "C_at_the_top": {"neighbours_A": {"Co": [1.74, 1.77], "Si": [1.77, 2.06]}, "next_atom_beyond_those_A": 2.4, "Voronoi_volume_A3": 7.8, "Bader_charge_e": -1.63}, "top_over_its_two_ends_eV": {"r²SCAN+rVV10": [0.61, 0.56]}, "top_over_the_lowest_form_eV": {"r²SCAN+rVV10": 0.61}}], "lowest_route_in_any_direction": {"hops_in_a_repeat": 8, "repeat_A": 4.37, "highest_hop": 2, "migration_barrier_eV": {"r²SCAN+rVV10": 0.61, "rev-vdW-DF2": 0.52, "RPBE+D4": 0.67}}}], "at_the_interface": [{"defect": "C as an interstitial", "searched": {"PET-MAD": {"starts": 224, "forms": 107, "paths": 797}, "r²SCAN+rVV10": {"forms": 24, "paths": 20, "further_tops_looked_at": 47}}, "forms": [{"form": "A", "C": {"height_A": -1.18, "neighbours_A": {"Si": [1.77, 1.81], "Co": [1.98, 2.01]}, "next_atom_beyond_those_A": 2.95, "Voronoi_volume_A3": 12.0, "Bader_charge_e": -2.02, "moment_muB": 0.17}, "over_the_lowest_form_eV": {"r²SCAN+rVV10": 0.0}}, {"form": "B", "C": {"height_A": -1.57, "neighbours_A": {"Si": [1.76, 1.8], "Co": [1.95, 1.98, 2.16]}, "next_atom_beyond_those_A": 3.13, "Voronoi_volume_A3": 10.7, "Bader_charge_e": -2.14, "moment_muB": 0.02}, "over_the_lowest_form_eV": {"r²SCAN+rVV10": 0.0}}, {"form": "C", "C": {"height_A": -1.18, "neighbours_A": {"Si": [1.77, 1.81], "Co": [1.98, 2.0]}, "next_atom_beyond_those_A": 2.95, "Voronoi_volume_A3": 12.0, "Bader_charge_e": -2.02, "moment_muB": 0.17}, "over_the_lowest_form_eV": {"r²SCAN+rVV10": 0.02}}, {"form": "D", "C": {"height_A": -1.17, "neighbours_A": {"Si": [1.77, 1.81], "Co": [1.98, 2.02]}, "next_atom_beyond_those_A": 2.95, "Voronoi_volume_A3": 12.0, "Bader_charge_e": -2.03, "moment_muB": 0.17}, "over_the_lowest_form_eV": {"r²SCAN+rVV10": 0.03}}, {"form": "E", "C": {"height_A": -1.58, "neighbours_A": {"Si": [1.76, 1.79], "Co": [1.95, 1.98, 2.16]}, "next_atom_beyond_those_A": 3.12, "Voronoi_volume_A3": 10.7, "Bader_charge_e": -2.15, "moment_muB": 0.02}, "over_the_lowest_form_eV": {"r²SCAN+rVV10": 0.04}}, {"form": "F", "C": {"height_A": -1.55, "neighbours_A": {"Si": [1.75, 1.79], "Co": [1.95, 1.98, 2.19]}, "next_atom_beyond_those_A": 3.1, "Voronoi_volume_A3": 10.9, "Bader_charge_e": -2.16, "moment_muB": 0.02}, "over_the_lowest_form_eV": {"r²SCAN+rVV10": 0.05}}, {"form": "G", "C": {"height_A": -1.14, "neighbours_A": {"Co": [1.74, 1.78], "Si": [2.02, 2.11]}, "next_atom_beyond_those_A": 2.9, "Voronoi_volume_A3": 12.1, "Bader_charge_e": -1.38, "moment_muB": -0.05}, "over_the_lowest_form_eV": {"r²SCAN+rVV10": 0.49}}, {"form": "H", "C": {"height_A": -0.89, "neighbours_A": {"Co": [1.75, 1.81], "Si": [1.84]}, "next_atom_beyond_those_A": 2.74, "Voronoi_volume_A3": 12.6, "Bader_charge_e": -1.23, "moment_muB": 0.01}, "over_the_lowest_form_eV": {"r²SCAN+rVV10": 0.49}}, {"form": "I", "C": {"height_A": -0.86, "neighbours_A": {"Co": [1.75, 1.87], "Si": [1.81]}, "next_atom_beyond_those_A": 2.66, "Voronoi_volume_A3": 12.5, "Bader_charge_e": -1.26, "moment_muB": -0.03}, "over_the_lowest_form_eV": {"r²SCAN+rVV10": 0.62}}, {"form": "J", "C": {"height_A": -1.57, "neighbours_A": {"Co": [1.75, 1.85, 2.07], "Si": [1.78]}, "next_atom_beyond_those_A": 2.55, "Voronoi_volume_A3": 10.6, "Bader_charge_e": -1.34, "moment_muB": 0.02}, "atoms_between_sites": ["C", "Si"], "host_atoms_well_off_their_sites": 1, "over_the_lowest_form_eV": {"r²SCAN+rVV10": 0.63}}, {"form": "K", "C": {"height_A": -2.03, "neighbours_A": {"Co": [1.81, 1.96, 2.07], "Si": [1.95, 2.1, 2.3]}, "next_atom_beyond_those_A": 2.68, "Voronoi_volume_A3": 9.4, "Bader_charge_e": -1.6, "moment_muB": -0.0}, "atoms_between_sites": ["C", "Co"], "host_atoms_well_off_their_sites": 1, "over_the_lowest_form_eV": {"r²SCAN+rVV10": 0.93}}, {"form": "L", "C": {"height_A": -3.01, "neighbours_A": {"Si": [1.86, 2.0, 2.23], "Co": [2.0, 2.02, 2.08, 2.09, 2.5]}, "next_atom_beyond_those_A": 2.94, "Voronoi_volume_A3": 7.7, "Bader_charge_e": -1.83, "moment_muB": -0.03}, "atoms_between_sites": ["C", "Si"], "host_atoms_well_off_their_sites": 1, "over_the_lowest_form_eV": {"r²SCAN+rVV10": 0.98}}, {"form": "M", "C": {"height_A": -1.47, "neighbours_A": {"Co": [1.76, 1.83], "Si": [1.92, 1.95]}, "next_atom_beyond_those_A": 2.38, "Voronoi_volume_A3": 10.5, "Bader_charge_e": -1.8, "moment_muB": -0.05}, "atoms_between_sites": ["C", "Co"], "host_atoms_well_off_their_sites": 1, "over_the_lowest_form_eV": {"r²SCAN+rVV10": 1.13}}], "main_hops": [{"hop": 1, "between_forms": ["H", "E"], "atoms_that_move_A": [["C", 2.49]], "C_at_the_top": {"height_A": -1.08, "neighbours_A": {"Co": [1.8, 1.82], "Si": [2.01]}, "next_atom_beyond_those_A": 2.38, "Voronoi_volume_A3": 12.5, "Bader_charge_e": -1.19, "moment_muB": -0.05}, "top_over_its_two_ends_eV": {"r²SCAN+rVV10": [0.25, 0.7]}, "top_over_the_lowest_form_eV": {"r²SCAN+rVV10": 0.74}}, {"hop": 2, "between_forms": ["F", "G"], "atoms_that_move_A": [["C", 1.95]], "C_at_the_top": {"height_A": -1.09, "neighbours_A": {"Co": [1.8, 1.82], "Si": [1.99]}, "next_atom_beyond_those_A": 2.37, "Voronoi_volume_A3": 12.6, "Bader_charge_e": -1.2, "moment_muB": 0.05}, "top_over_its_two_ends_eV": {"r²SCAN+rVV10": [0.7, 0.25]}, "top_over_the_lowest_form_eV": {"r²SCAN+rVV10": 0.74}}, {"hop": 3, "between_forms": ["F", "H"], "atoms_that_move_A": [["C", 2.14]], "C_at_the_top": {"height_A": -1.77, "neighbours_A": {"Co": [1.78, 1.93, 2.2], "Si": [1.78, 2.06]}, "next_atom_beyond_those_A": 2.35, "Voronoi_volume_A3": 9.7, "Bader_charge_e": -1.76, "moment_muB": 0.02}, "top_over_its_two_ends_eV": {"r²SCAN+rVV10": [0.81, 0.37]}, "top_over_the_lowest_form_eV": {"r²SCAN+rVV10": 0.86}}, {"hop": 4, "between_forms": ["J", "E"], "atoms_that_move_A": [["C", 1.34], ["Si", 1.12]], "C_at_the_top": {"height_A": -1.78, "neighbours_A": {"Co": [1.78, 1.93], "Si": [1.78, 2.05]}, "next_atom_beyond_those_A": 2.23, "Voronoi_volume_A3": 9.7, "Bader_charge_e": -1.78, "moment_muB": 0.02}, "top_over_its_two_ends_eV": {"r²SCAN+rVV10": [0.26, 0.85]}, "top_over_the_lowest_form_eV": {"r²SCAN+rVV10": 0.89}}, {"hop": 5, "between_forms": ["I", "M"], "atoms_that_move_A": [["Co", 0.93], ["C", 0.9]], "C_at_the_top": {"height_A": -1.41, "neighbours_A": {"Co": [1.75, 1.81], "Si": [1.93, 1.94]}, "next_atom_beyond_those_A": 2.43, "Voronoi_volume_A3": 10.8, "Bader_charge_e": -1.78, "moment_muB": -0.06}, "top_over_its_two_ends_eV": {"r²SCAN+rVV10": [0.54, 0.02]}, "top_over_the_lowest_form_eV": {"r²SCAN+rVV10": 1.16}}, {"hop": 6, "between_forms": ["B", "L"], "atoms_that_move_A": [["C", 2.07], ["Si", 1.07]], "C_at_the_top": {"height_A": -2.53, "neighbours_A": {"Co": [1.85, 1.89, 2.03], "Si": [1.88]}, "next_atom_beyond_those_A": 2.29, "Voronoi_volume_A3": 8.7, "Bader_charge_e": -1.31, "moment_muB": -0.0}, "top_over_its_two_ends_eV": {"r²SCAN+rVV10": [1.36, 0.37]}, "top_over_the_lowest_form_eV": {"r²SCAN+rVV10": 1.36}}, {"hop": 7, "between_forms": ["D", "L"], "atoms_that_move_A": [["C", 2.45], ["Si", 1.1]], "C_at_the_top": {"height_A": -2.76, "neighbours_A": {"Si": [1.86], "Co": [1.9, 1.9]}, "next_atom_beyond_those_A": 2.26, "Voronoi_volume_A3": 8.5, "Bader_charge_e": -1.27, "moment_muB": 0.01}, "top_over_its_two_ends_eV": {"r²SCAN+rVV10": [1.33, 0.38]}, "top_over_the_lowest_form_eV": {"r²SCAN+rVV10": 1.37}}, {"hop": 8, "between_forms": ["K", "M"], "atoms_that_move_A": [["C", 1.59]], "C_at_the_top": {"height_A": -2.03, "neighbours_A": {"Co": [1.78, 2.15], "Si": [1.86, 1.94, 2.3]}, "next_atom_beyond_those_A": 2.6, "Voronoi_volume_A3": 10.0, "Bader_charge_e": -1.86, "moment_muB": -0.05}, "top_over_its_two_ends_eV": {"r²SCAN+rVV10": [0.5, 0.29]}, "top_over_the_lowest_form_eV": {"r²SCAN+rVV10": 1.42}}], "lowest_route_along_[100]": {"hops_in_a_repeat": 5, "repeat_A": {"[100]": 8.75, "[010]": 0.0}, "highest_hop": 4, "migration_barrier_eV": {"r²SCAN+rVV10": 0.89, "rev-vdW-DF2": 0.65, "RPBE+D4": 0.8}}, "lowest_route_along_[010]": {"hops_in_a_repeat": 9, "repeat_A": {"[100]": 0.0, "[010]": 8.75}, "highest_hop": 8, "migration_barrier_eV": {"r²SCAN+rVV10": 1.42, "rev-vdW-DF2": 1.2, "RPBE+D4": 1.12}}}], "result": {"in the perfect crystal": {"migration_barrier_eV": {"r²SCAN+rVV10": 0.61, "rev-vdW-DF2": 0.52, "RPBE+D4": 0.67}}, "along [100]": {"migration_barrier_eV": {"r²SCAN+rVV10": 0.89, "rev-vdW-DF2": 0.65, "RPBE+D4": 0.8}}, "along [010]": {"migration_barrier_eV": {"r²SCAN+rVV10": 1.42, "rev-vdW-DF2": 1.2, "RPBE+D4": 1.12}}, "segregation_energy_eV_negative_if_bound": {"r²SCAN+rVV10": -2.63, "rev-vdW-DF2": -2.34, "RPBE+D4": -2.53}, "easiest_top_over_the_lowest_state_in_the_perfect_crystal_eV": {"r²SCAN+rVV10": -1.74, "rev-vdW-DF2": -1.7, "RPBE+D4": -1.74}, "easiest_direction_less_the_perfect_crystal_eV": {"r²SCAN+rVV10": 0.28, "rev-vdW-DF2": 0.12, "RPBE+D4": 0.13}, "agreement": "The methods agree on the sign. In r²SCAN+rVV10, rev-vdW-DF2 and RPBE+D4 the migration barrier is higher along the interface. They span 0.16 eV, or 57% of the largest.", "with_the_segregation_energy_counted": {"about": "That difference plus the segregation energy is the change in the activation energy of the flux that this defect carries, while it's dilute and in equilibrium with the perfect crystal. A strongly bound one soon fills its sites, and then gains less. Another defect may carry more.", "easiest_direction_less_the_perfect_crystal_eV": {"r²SCAN+rVV10": -2.35, "rev-vdW-DF2": -2.22, "RPBE+D4": -2.4}, "agreement": "The methods agree on the sign. In r²SCAN+rVV10, rev-vdW-DF2 and RPBE+D4 that flux has a lower activation energy along the interface. They span 0.18 eV, or 7% of the largest."}, "log10_rates": {"about": "The common logarithm of (kT/h) exp(−E/kT), per second, with that migration barrier as E. The prefactor is assumed, and entropies and correlation are left out, so it may be off by a few powers of ten. It's for a defect that is already there.", "at_100_C": {"easiest direction": {"r²SCAN+rVV10": 0.9, "rev-vdW-DF2": 4.1, "RPBE+D4": 2.1, "spread": 3.2}, "perfect crystal": {"r²SCAN+rVV10": 4.7, "rev-vdW-DF2": 5.9, "RPBE+D4": 3.8, "spread": 2.1}}, "at_400_C": {"easiest direction": {"r²SCAN+rVV10": 6.5, "rev-vdW-DF2": 8.3, "RPBE+D4": 7.2, "spread": 1.8}, "perfect crystal": {"r²SCAN+rVV10": 8.6, "rev-vdW-DF2": 9.3, "RPBE+D4": 8.1, "spread": 1.2}}}}, "structures": {"of": "C as an interstitial, at the interface, relaxed in r²SCAN+rVV10", "cell_A": [[8.7486, 0.0, 0.0], [0.0, 8.7486, 0.0], [1.9064, 1.4703, 21.3063]], "interface_at_z_A": 10.65, "symbols": "Co Co Co Co Si Si Si Si Si Si Si Si Co Co Co Co C C C C C C C C C C C C C C C C C C C C C C C C C C C C C C Co Co Co Co Si Si Si Si Si Si Si Si Co Co Co Co Co Co Co Co Si Si Si Si Si Si Si Si Co Co Co Co Co Co Co Co Si Si Si Si Si Si Si Si Co Co Co Co Co Co Co Co Si Si Si Si Si Si Si Si Co Co Co Co Co Co Co Co Si Si Si Si Si Si Si Si Co Co Co Co C C C C C C C C C C C C C C C C C C C C C C C C C C C C C C C", "lowest_form_A": [[3.53, 2.92, 18.77], [3.52, 7.29, 18.76], [7.9, 2.9, 18.75], [7.9, 7.28, 18.75], [2.72, 9.49, 18.76], [2.71, 5.11, 18.76], [7.09, 9.47, 18.76], [7.09, 5.1, 18.76], [5.71, 2.85, 19.35], [5.71, 7.23, 19.33], [10.09, 2.85, 19.35], [10.08, 7.22, 19.34], [4.87, 9.44, 19.57], [4.88, 5.07, 19.57], [9.25, 9.44, 19.57], [9.25, 5.07, 19.57], [1.84, 2.95, 15.55], [2.82, 3.93, 15.56], [2.43, 5.28, 15.56], [3.41, 6.26, 15.57], [3.01, 7.62, 15.57], [3.99, 8.6, 15.55], [3.59, 1.2, 15.54], [4.57, 2.18, 15.56], [4.18, 3.54, 15.57], [5.16, 4.51, 15.56], [4.76, 5.87, 15.55], [5.74, 6.85, 15.56], [5.34, 8.2, 15.56], [6.32, 9.18, 15.57], [5.92, 1.79, 15.56], [6.9, 2.76, 15.58], [6.51, 4.12, 15.56], [7.49, 5.1, 15.55], [7.09, 6.45, 15.57], [8.07, 7.43, 15.6], [7.68, 8.79, 15.59], [8.65, 9.76, 15.58], [8.26, 2.37, 15.58], [9.24, 3.35, 15.56], [8.84, 4.7, 15.56], [9.82, 5.68, 15.57], [9.43, 7.03, 15.6], [1.66, 8.01, 15.58], [10.01, 9.37, 15.57], [2.24, 1.6, 15.54], [2.64, 8.54, 20.85], [2.64, 4.16, 20.85], [7.02, 8.53, 20.85], [7.02, 4.16, 20.85], [3.52, 2.02, 20.86], [3.52, 6.4, 20.86], [7.9, 2.02, 20.86], [7.9, 6.39, 20.86], [2.98, 7.09, 0.36], [2.98, 2.72, 0.36], [7.35, 7.09, 0.37], [7.35, 2.72, 0.37], [3.86, 0.49, 0.42], [3.86, 4.86, 0.42], [8.23, 0.49, 0.42], [8.23, 4.86, 0.42], [1.65, 1.4, 1.7], [1.65, 5.78, 1.7], [6.03, 1.4, 1.7], [6.03, 5.77, 1.7], [0.79, 7.92, 1.75], [0.79, 3.55, 1.75], [5.16, 7.92, 1.75], [5.16, 3.54, 1.75], [3.8, 1.36, 2.56], [3.79, 5.73, 2.55], [8.17, 1.36, 2.56], [8.17, 5.73, 2.55], [2.92, 7.97, 2.6], [2.93, 3.59, 2.6], [7.3, 7.97, 2.6], [7.3, 3.59, 2.61], [0.74, 7.06, 3.88], [0.73, 2.68, 3.88], [5.11, 7.05, 3.88], [5.12, 2.68, 3.89], [1.61, 0.54, 3.93], [1.61, 4.92, 3.93], [5.98, 0.54, 3.93], [5.98, 4.91, 3.93], [2.97, 7.1, 4.73], [2.98, 2.72, 4.74], [7.35, 7.1, 4.73], [7.34, 2.73, 4.76], [3.84, 0.5, 4.79], [3.84, 4.86, 4.79], [8.21, 0.51, 4.79], [8.22, 4.88, 4.79], [1.66, 1.42, 6.06], [1.66, 5.79, 6.06], [6.02, 1.39, 6.08], [6.04, 5.77, 6.07], [0.79, 7.95, 6.11], [0.8, 3.57, 6.11], [5.14, 7.9, 6.1], [5.17, 3.55, 6.16], [3.79, 1.36, 6.94], [3.79, 5.72, 6.92], [8.16, 1.4, 6.94], [8.18, 5.76, 6.92], [2.91, 7.96, 6.93], [2.94, 3.57, 6.94], [7.3, 7.97, 6.92], [7.3, 3.62, 6.96], [0.77, 7.1, 8.22], [0.81, 2.71, 8.21], [5.12, 7.0, 8.23], [5.2, 2.58, 8.32], [1.56, 9.29, 8.43], [1.66, 4.94, 8.43], [5.87, 9.08, 8.34], [6.04, 4.91, 8.52], [2.98, 7.0, 9.04], [2.97, 2.66, 9.06], [7.35, 7.05, 9.05], [7.6, 2.95, 9.2], [3.72, 9.22, 9.06], [3.83, 4.82, 9.03], [8.1, 9.25, 9.04], [8.26, 4.99, 9.05], [1.73, 2.84, 12.27], [3.08, 2.44, 12.27], [2.31, 5.17, 12.24], [3.66, 4.78, 12.24], [2.89, 7.5, 12.26], [4.25, 7.11, 12.27], [3.48, 1.09, 12.27], [4.83, 9.44, 12.29], [4.06, 3.42, 12.27], [5.41, 3.02, 12.32], [4.64, 5.75, 12.26], [6.0, 5.36, 12.29], [5.23, 8.09, 12.29], [6.58, 7.69, 12.31], [5.81, 1.67, 12.34], [7.16, 1.27, 12.37], [6.39, 4.0, 12.32], [7.75, 3.61, 12.32], [6.97, 6.34, 12.3], [8.33, 5.94, 12.28], [7.56, 8.67, 12.34], [8.91, 8.27, 12.3], [8.14, 2.25, 12.35], [9.5, 1.86, 12.31], [8.73, 4.59, 12.28], [1.33, 4.19, 12.26], [9.31, 6.92, 12.28], [1.91, 6.52, 12.26], [1.14, 9.25, 12.29], [2.5, 8.86, 12.27], [6.5, 1.59, 9.48]], "top_of_the_easiest_route_A": [[3.53, 2.92, 18.77], [3.52, 7.29, 18.76], [7.9, 2.9, 18.75], [7.9, 7.28, 18.75], [2.72, 9.49, 18.76], [2.71, 5.11, 18.76], [7.09, 9.47, 18.76], [7.09, 5.1, 18.76], [5.71, 2.85, 19.35], [5.71, 7.23, 19.33], [10.09, 2.85, 19.35], [10.08, 7.22, 19.34], [4.87, 9.44, 19.57], [4.88, 5.07, 19.57], [9.25, 9.44, 19.57], [9.25, 5.07, 19.57], [1.84, 2.95, 15.55], [2.82, 3.93, 15.56], [2.43, 5.28, 15.56], [3.41, 6.26, 15.57], [3.01, 7.62, 15.57], [3.99, 8.6, 15.55], [3.59, 1.2, 15.54], [4.57, 2.18, 15.56], [4.18, 3.54, 15.57], [5.16, 4.51, 15.56], [4.76, 5.87, 15.55], [5.74, 6.85, 15.56], [5.34, 8.2, 15.56], [6.32, 9.18, 15.57], [5.92, 1.79, 15.56], [6.9, 2.76, 15.58], [6.51, 4.12, 15.56], [7.49, 5.1, 15.55], [7.09, 6.45, 15.57], [8.07, 7.43, 15.6], [7.68, 8.79, 15.59], [8.65, 9.76, 15.58], [8.26, 2.37, 15.58], [9.24, 3.35, 15.56], [8.84, 4.7, 15.56], [9.82, 5.68, 15.57], [9.43, 7.03, 15.6], [1.66, 8.01, 15.58], [10.01, 9.37, 15.57], [2.24, 1.6, 15.54], [2.64, 8.54, 20.85], [2.64, 4.16, 20.85], [7.02, 8.53, 20.85], [7.02, 4.16, 20.85], [3.52, 2.02, 20.86], [3.52, 6.4, 20.86], [7.9, 2.02, 20.86], [7.9, 6.39, 20.85], [2.98, 7.09, 0.36], [2.98, 2.72, 0.36], [7.35, 7.09, 0.36], [7.35, 2.72, 0.36], [3.85, 0.49, 0.41], [3.86, 4.87, 0.41], [8.23, 0.49, 0.41], [8.23, 4.87, 0.41], [1.65, 1.4, 1.7], [1.65, 5.78, 1.7], [6.03, 1.4, 1.7], [6.03, 5.78, 1.7], [0.79, 7.92, 1.75], [0.78, 3.55, 1.74], [5.16, 7.92, 1.74], [5.16, 3.55, 1.74], [3.79, 1.36, 2.55], [3.79, 5.74, 2.55], [8.16, 1.36, 2.55], [8.17, 5.74, 2.55], [2.92, 7.97, 2.6], [2.92, 3.6, 2.59], [7.3, 7.97, 2.6], [7.3, 3.6, 2.6], [0.73, 7.06, 3.88], [0.73, 2.68, 3.87], [5.11, 7.06, 3.88], [5.11, 2.68, 3.87], [1.6, 0.53, 3.92], [1.61, 4.92, 3.92], [5.98, 0.54, 3.92], [5.98, 4.92, 3.93], [2.97, 7.1, 4.74], [2.96, 2.73, 4.71], [7.34, 7.1, 4.74], [7.34, 2.73, 4.73], [3.84, 0.49, 4.78], [3.84, 4.88, 4.78], [8.21, 0.49, 4.78], [8.21, 4.88, 4.78], [1.65, 1.4, 6.05], [1.65, 5.78, 6.06], [6.04, 1.42, 6.05], [6.03, 5.8, 6.07], [0.79, 7.93, 6.15], [0.77, 3.54, 6.08], [5.16, 7.93, 6.14], [5.17, 3.58, 6.1], [3.82, 1.42, 6.87], [3.77, 5.72, 6.95], [8.16, 1.35, 6.92], [8.18, 5.76, 6.94], [2.94, 8.01, 6.95], [2.91, 3.57, 6.88], [7.29, 7.95, 6.94], [7.29, 3.61, 6.92], [0.85, 7.02, 8.32], [0.76, 2.66, 8.2], [4.99, 7.1, 8.28], [5.19, 2.71, 8.19], [1.61, 9.33, 8.46], [1.57, 4.8, 8.32], [6.04, 9.32, 8.43], [5.99, 4.94, 8.47], [2.71, 6.32, 9.73], [2.98, 2.66, 9.03], [7.34, 7.04, 9.05], [7.37, 2.67, 9.03], [3.88, 9.38, 8.97], [3.84, 4.7, 8.99], [8.19, 9.21, 9.02], [8.17, 4.86, 9.02], [1.73, 2.83, 12.32], [3.08, 2.44, 12.32], [2.31, 5.16, 12.4], [3.66, 4.77, 12.41], [2.9, 7.5, 12.34], [4.25, 7.1, 12.35], [3.48, 1.08, 12.29], [4.83, 9.44, 12.27], [4.06, 3.41, 12.36], [5.41, 3.02, 12.31], [4.64, 5.75, 12.38], [6.0, 5.35, 12.34], [5.23, 8.08, 12.29], [6.58, 7.68, 12.29], [5.81, 1.67, 12.28], [7.16, 1.27, 12.27], [6.39, 4.0, 12.32], [7.75, 3.6, 12.29], [6.97, 6.33, 12.31], [8.33, 5.94, 12.31], [7.56, 8.66, 12.27], [8.91, 8.27, 12.29], [8.14, 2.25, 12.29], [9.5, 1.85, 12.29], [8.72, 4.58, 12.3], [1.33, 4.18, 12.34], [9.3, 6.92, 12.32], [1.91, 6.52, 12.35], [1.14, 9.25, 12.29], [2.5, 8.85, 12.3], [2.97, 7.86, 8.87]]}, "notes_on_the_results": {"doubts": ["For C as an interstitial, at the interface: in r²SCAN+rVV10, the cell without the defect is magnetic, which may be an artefact.", "For C as an interstitial, at the interface: the final single point at its lowest form is magnetic, which lowers it by 0.74 eV in r²SCAN+rVV10, and it wasn't relaxed in that state.", "For C as an interstitial, at the interface: the final single point at its highest point along [100] is magnetic, which lowers it by 0.65 eV in r²SCAN+rVV10, and it wasn't relaxed in that state.", "For C as an interstitial, at the interface: the final single point at its highest point along [010] is magnetic, which lowers it by 0.62 eV in r²SCAN+rVV10, and it wasn't relaxed in that state.", "r²SCAN gives CoSi moments here that are probably that functional's error, and which have moved its values at such interfaces by up to about 30%. So the other methods are the better guide."]}, "run_times": ["r²SCAN+rVV10 stresses of the perfect crystal, for its lattice, in the DFT code (8 atoms): 21 s on 16 vCPUs (AMD EPYC).", "search for forms and paths on the learned potential PET-MAD (157 atoms): 9,041 s on 16 vCPUs (AMD EPYC).", "r²SCAN+rVV10 relaxations of forms, paths and saddles in the DFT code, 20 runs (157 atoms): 26 to 270 s each on one H100.", "force constants on the learned potential PET-MAD, from which DFT's optimiser starts, 15 runs (157 atoms): 52 to 462 s each on 8 vCPUs (AMD EPYC, AMD EPYC 9755, Intel Xeon).", "search for forms and paths on the learned potential PET-MAD, 18 runs (129 to 157 atoms): 2 to 1,316 s each on 8 vCPUs (AMD EPYC, AMD EPYC 9755, Intel Xeon).", "r²SCAN+rVV10 single point, with a search for lower electronic states, in the DFT code, 25 runs (129 to 157 atoms): 41 to 232 s each on one H100.", "rev-vdW-DF2 stresses of the perfect crystal, for its lattice, in the DFT code (8 atoms): 12 s on 16 vCPUs (AMD EPYC).", "rev-vdW-DF2 single point, with a search for lower electronic states, in the DFT code, 9 runs (129 to 157 atoms): 22 to 31 s each on one H100.", "RPBE+D4 stresses of the perfect crystal, for its lattice, in the DFT code (8 atoms): 8 s on 16 vCPUs (AMD EPYC).", "RPBE+D4 single point, with a search for lower electronic states, in the DFT code, 9 runs (129 to 157 atoms): 20 to 42 s each on one H100.", "r²SCAN+rVV10 single point, with a search for lower electronic states, in the DFT code, 2 runs (128 to 156 atoms): 35 to 107 s each on one H200.", "rev-vdW-DF2 single point, with a search for lower electronic states, in the DFT code, 2 runs (128 to 156 atoms): 20 to 21 s each on one H200.", "RPBE+D4 single point, with a search for lower electronic states, in the DFT code, 2 runs (128 to 156 atoms): 18 to 19 s each on one H200.", "r²SCAN+rVV10 relaxations of forms, paths and saddles in the DFT code, 6 runs (129 atoms): 128 to 1,349 s each on 8 vCPUs (AMD EPYC 9755)."]}